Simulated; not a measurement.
{"formula": "Sc3Mg2Ni2", "space_group": "Cmmm", "property": "altermagnetism and spin splitting", "method": {"name": "r²SCAN", "program": "dft", "known_error": "Its classing of a given order agreed with a second analysis for all 137 antiferromagnets in our tests, so it is as sure as the calculated order and structure."}, "notes": ["The remaining notes are on the crystal's structure and ground state.", "r²SCAN can give a metal moments that are too large, or that the real one lacks, and can choose the wrong order."], "caution": "The crystal's structure or ground state is in some doubt; see the notes after the results.", "structure": {"cell": {"a": 3.661, "b": 21.687, "c": 3.43}, "sites": [["Sc", "2a", 0, 0, 0], ["Sc", "4i", 0, 0.1801, 0], ["Mg", "4j", 0, 0.4115, 0.5], ["Ni", "4j", 0, 0.2838, 0.5]], "relaxed_in": "r²SCAN", "starting_structure": "a calculated one from the Alexandria database"}, "values": {"is_altermagnet": false, "largest_spin_moment_within_a_sphere_μB": 0.29}, "ground_state": {"method": "r²SCAN", "program": "dft", "energy_above_hull_meV_per_atom": 44, "magnetic_order": "antiferromagnetic", "kind_of_order_is_decided_in_this_method": false}, "notes_on_the_results": {"notes": ["In the calculated order, spins are parallel out to 10.92 Å, and opposed in 2/3 of the Sc1–Sc1 pairs at 10.99 Å and in 2/3 at 11.51 Å. An element's sites are numbered as they come in the structure. The real crystal's pattern can be another.", "It isn't an altermagnet, since a translation takes one spin's atoms to the other's, which makes the two spins' bands the same at every k-point. None of the orders that were searched is one.", "The remaining notes are on the crystal's structure and ground state.", "The magnetic order is undecided, since the lowest states are too close to rank with confidence."]}}